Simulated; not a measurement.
{"formula": "La4SiAs2Se", "space_group": "P2/m", "property": "relaxed structure and formation energy", "method": {"name": "r²SCAN+rVV10", "program": "dft"}, "notes": ["A learned potential took the relaxation's first steps, and DFT finished it. No distortion of lower symmetry was looked for, except any that an order of spins or orbitals brings, so the crystal may be unstable against one.", "The hull is built from a list of measured and predicted phases of these elements, in the same method. Most of those were relaxed by a learned potential and then loosely by DFT, which in a few left the potential's cell as it was.", "The states at the Fermi level are averaged over about 0.1 eV.", "A label such as La1 counts that element's sites, in the structure's order.", "Our list of phases has no other structure of this formula, so none was compared."], "structure": {"cell": {"a": 7.561, "b": 4.352, "c": 7.564, "beta": 109.29}, "sites": [["La", "2m", 0.2546, 0, 0.7575], ["La", "2n", 0.2514, 0.5, 0.2478], ["Si", "1a", 0, 0, 0], ["As", "1e", 0.5, 0.5, 0], ["As", "1g", 0.5, 0, 0.5], ["Se", "1f", 0, 0.5, 0.5]], "relaxed_in": "r²SCAN+rVV10", "before_relaxation": {"source": "a calculated one from the Alexandria database", "space_group": "P2/m", "cell": {"a": 7.573, "b": 4.359, "c": 7.578, "beta": 109.32}, "sites": [["La", "2m", 0.2542, 0, 0.7573], ["La", "2n", 0.251, 0.5, 0.2474], ["Si", "1a", 0, 0, 0], ["As", "1e", 0.5, 0.5, 0], ["As", "1g", 0.5, 0, 0.5], ["Se", "1f", 0, 0.5, 0.5]]}}, "values": {"formation_energy_eV_per_atom": -1.692, "energy_above_hull_meV_per_atom": 42, "cohesive_energy_eV_per_atom": 5.51, "band_gap_eV": 0.0, "states_at_fermi_level_per_eV_per_atom": 0.13, "unenhanced_sommerfeld_coefficient_mJ_per_K2_per_mol_of_atoms": 0.31, "density_g_per_cm3": 5.74, "volume_Å3_per_atom": 29.37, "magnetic_order": "none", "dimensions_of_bonding": 3, "is_polar": false, "nearest_neighbours_Å": {"La–As": 3.05, "La–Si": 3.07, "La–Se": 3.11}, "neighbours": {"La1": "3 As (2 at 3.05 and 1 at 3.10 Å), 1 Si at 3.07 Å and 2 Se at 3.12 Å", "La2": "3 As (1 at 3.06 and 2 at 3.09 Å), 2 Si at 3.08 Å and 1 Se at 3.11 Å [LaAs₃Se, with angles of 90 and 180°]", "Si": "6 La (2 at 3.07 and 4 at 3.08 Å) [octahedron]", "As1": "6 La (4 at 3.05 and 2 at 3.06 Å)", "As2": "6 La (4 at 3.09 and 2 at 3.10 Å)", "Se": "6 La (2 at 3.11 and 4 at 3.12 Å)"}, "lowest_mixture_of_other_formulas": [{"formula": "La3As2Se", "space_group": "Immm", "share_of_atoms": 0.75, "formation_energy_eV_per_atom": -2.037, "structure_is_from": "Alexandria"}, {"formula": "LaSi", "space_group": "Cmcm", "share_of_atoms": 0.25, "formation_energy_eV_per_atom": -0.824, "structure_is_from": "the Materials Project"}], "energy_above_that_mixture_meV_per_atom": 42}, "notes_on_the_results": {"notes": ["Through its 3 As and 2 Se, La1 shares edges with 8 La, and corners with 9 La (La–As/Se–La 90 to 180°). Through its 3 As and 1 Se, La2 shares edges with 5 La, and corners with 10 La (La–As/Se–La 90 to 180°). That count leaves out Si.", "The formation energy is relative to double hcp La, diamond Si, grey As and trigonal Se.", "No lower state came from starting with parallel or opposed spins.", "It has no gap, as the valence and conduction bands overlap, by at least 0.58 eV."], "on_the_method": {"known_error": "On compounds with a large volume per atom in our tests, it missed measured formation enthalpies by 0.06 eV per atom and volumes by 1.7% on average. Its competing phases and elements may have used any of our builds. Put on one zero, their energies agreed within 0.13 meV per atom in nine of ten, but about one magnetic run in fifty ended in another state."}}, "run_times": {"relaxation_and_ground_state": ["The learned potential PET-MAD, first guess at the structure, which DFT may not use (8 atoms): 10 s on 4 vCPUs (AMD EPYC).", "r²SCAN+rVV10 single point, 2 runs (8 atoms): 14 s (128 k-points, light settings) and 18 s (48 k-points, spin-polarised) on 4 vCPUs (AMD EPYC).", "r²SCAN+rVV10 single point, 8 runs: from 9 s (8 atoms, 128 k-points, spin-polarised, light settings) to 15 s (16 atoms, 64 k-points, spin-polarised, light settings) on 16 vCPUs (AMD EPYC), summing to 89 s.", "r²SCAN+rVV10 relaxation (8 atoms, 168 k-points, 4 steps): 14 s on 16 vCPUs (AMD EPYC).", "r²SCAN+rVV10 single point with band energies, 3 runs (8 atoms, 210 k-points): from 10 s (bands at 17 k-points) to 14 s (bands at 269 k-points) on 16 vCPUs (AMD EPYC), summing to 34 s.", "Together these used 39 vCPU-minutes."]}}